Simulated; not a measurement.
{"formula": "TiO2", "space_group": "I4_1/amd", "property": "point defect", "of": {"defect": "Nb on Ti's site"}, "method": {"name": "HSE06 supercell at one k-point, with the atoms relaxed from where r²SCAN left them after a search in PBEsol, and corrected for its size, with r²SCAN's changes of energy in a larger supercell of 144 atoms", "program": "VASP 6.6.1, with our DFT code for the band gap and the permittivities, and pydefect 0.10.1 for the correction", "known_error": "Twenty donors' levels were 0.13 eV from measured ones on average, but the eight deeper than 0.1 eV were 0.3 off and the worst 1.2; those tests had no larger supercell and no relaxation in the hybrid."}, "notes": ["Charges from +1 to −1 were calculated, in a supercell of 72 atoms whose images lie 9.6 Å apart. There, at one mean-value k-point, away from Γ, VASP relaxed eight defect structures with PBEsol, and then, with r²SCAN, the best at each charge that the defect held. A relaxation stops, often at its first step in the second functional, once it is predicted to gain under 4 meV more in the first or 8 meV in the second, and that gain is counted. One that runs out of steps may have up to 50 meV left. The size correction (after Kumagai and Oba) uses a static permittivity of 27 to 57 by axis.", "Where Nb has a partly filled d or f shell, its levels are less sure, since its starting structures and spins are r²SCAN's, and a hybrid too can misplace such a shell.", "A DX centre isn't ruled out, since the search has missed that deep state of charge −1 in other such donors. Only the nearest neighbours are listed, so longer bonds may be left out.", "A shallow level's depth isn't the hybrid's own, since the model takes its mass and permittivity from the study in r²SCAN. In such a compound of Ti, HSE06's gap may be too wide as well as too narrow, and the levels' depths err with it.", "The remaining notes are on the crystal's structure and ground state.", "The gap in r²SCAN is typically 20 to 30% too narrow, by our tests."], "structure": {"origin_choice": 2, "cell": {"a": 3.778, "c": 9.583}, "sites": [["Ti", "4a", 0, 0.75, 0.125], ["O", "8e", 0, 0.25, 0.0823]], "relaxed_in": "r²SCAN", "starting_structure": "a measured one from the Crystallography Open Database"}, "values": {"host_band_gap_eV": 3.67, "stable_charges": [1, 0], "transition_levels": [{"charges": "+1/0", "above_valence_band_eV": 3.67, "below_conduction_band_eV": 0.0, "kind": "shallow donor"}]}, "measured": ["Measured on TiO2 (phase not stated): defect level below the conduction band 0.2 eV (for Nb, donor, impurity ionisation energy).", "Measured on TiO2 (phase not stated): defect level below the conduction band 0.05 eV (for Nb, donor, approximate ionization energy)."], "ground_state": {"method": "r²SCAN", "program": "our DFT code", "energy_above_hull_meV_per_atom": 0, "magnetic_order": "none"}, "notes_on_the_results": {"notes": ["VASP then relaxed the perfect cell and two of the defect's structures in HSE06, on the same lattice. The perfect cell's atoms moved by up to 0.01 Å, which gained 0.03 eV, and the defect's structures were given the same moves beforehand. The valence-band top is the perfect cell's highest level, moved by r²SCAN's step from its k-point to the true top. The gap of 3.67 eV is HSE06's by our DFT code on r²SCAN's structure, plus the 0.03 eV by which relaxing widened it at the cell's k-point.", "With r²SCAN, VASP also relaxed the states that are stable or nearly so in a larger supercell, of 144 atoms whose images lie 12.2 Å apart, and corrected them likewise. That changed their energies by 0.00 eV at +1. HSE06 wasn't run in that cell, and its energies at those charges are given the same changes.", "As the Fermi level rises through the gap, the defect's charge goes from +1 to 0. (+1/0) is shallow: no deeper state of its electron was found, and a hydrogen-like model with a calculated band mass of 0.63 free-electron masses binds it by under 0.01 eV. No negative state was found to be stable in the gap.", "Counting from the valence-band top, the study from r²SCAN's energies, in HSE06's gap of 3.64 eV on r²SCAN's structure, has (+1/0) shallow, under 0.01 eV from the conduction-band bottom by a hydrogen-like model.", "At a charge of +1, it has 6 O at 1.95 to 2.02 Å, where Ti had 6 O at 1.93 to 1.98 Å.", "The defect's own relaxation in HSE06 gained 0.00 eV at +1 and 0.01 eV at 0."]}, "run_times": {"this_property": ["Our DFT code, r²SCAN single point (6 atoms, 147 k-points): 3 s on 4 vCPUs (AMD EPYC).", "Our DFT code, HSE06 single point with band energies (6 atoms, 147 k-points, bands at 5 k-points): 23 s on 16 vCPUs (AMD EPYC).", "Our DFT code, r²SCAN single point with band energies (6 atoms, 243 k-points, bands at 4 k-points): 7 s on 4 vCPUs (AMD EPYC).", "Our DFT code, r²SCAN DFPT Γ-point phonons, permittivity and Born charges with their ground state (6 atoms, 200 k-points, further k-points of its own for the field's response): 23 s on 4 vCPUs (Intel Xeon).", "pydefect, finite-size charge corrections, 11 runs: 2 to 3 s each on 4 vCPUs, summing to 25 s.", "Its runs, timed or not, include those on the perfect crystal, and the semilocal search for the defect's structures."]}}